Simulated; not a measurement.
{"formula": "Sr3CaY3Te8", "space_group": "R-3m", "property": "plasma frequency and Fermi velocity", "method": {"name": "r²SCAN+rVV10", "program": "The DFT code and BoltzTraP2 26.3.1", "known_error": "In our tests on 28 metals, its plasma frequencies missed the measured ones by 13% in the median and were mostly too high, most of all in the magnets Fe and FeSn, at 1.7 and 2.6 times the measured."}, "notes": ["BoltzTraP2 interpolated the bands from 138 irreducible k-points. The sums over the Fermi surface are at 300 K, without spin–orbit coupling. The plasma frequency is Drude's, unscreened. All electrons are taken to have one mean free path λ, which isn't calculated. Correlations that make electrons heavier are left out."], "values": {"plasma_frequency_eV": 2.23, "rms_fermi_velocity_1e5_m_per_s": 5.26, "resistivity_times_mean_free_path_1e-16_ohm_m2": 52.3, "lowest_plasma_frequency_eV": 2.12, "highest_plasma_frequency_eV": 2.29, "resistivity_times_mean_free_path_along_best_axis_1e-16_ohm_m2": 50.5, "resistivity_times_mean_free_path_along_worst_axis_1e-16_ohm_m2": 56.3}, "structure": {"cell": {"a": 8.902, "c": 22.539}, "sites": [["Sr", "9d", 0.5, 0, 0.5], ["Ca", "3a", 0, 0, 0], ["Y", "9e", 0.5, 0, 0], ["Te", "6c", 0, 0, 0.2561], ["Te", "18h", 0.1614, 0.8386, 0.5885]], "relaxed_in": "r²SCAN+rVV10", "starting_structure": "a calculated one from the Alexandria database"}, "ground_state": {"method": "r²SCAN+rVV10", "program": "dft", "energy_above_hull_meV_per_atom": 41, "magnetic_order": "none"}, "notes_on_the_results": {"notes": ["The plasma frequency is 2.29 eV in the ab plane and 2.12 along c, with a root mean square of 2.23. On their own k-mesh, these sums have 0.24 states per eV and atom at the Fermi level.", "The resistivity times λ is 50.5 × 10⁻¹⁶ Ω m² in the ab plane and 56.3 along c, with a harmonic mean of 52.3.", "The remaining notes are on the crystal's structure and ground state.", "The ground state's Fermi level lies about 0.5 eV above a gap of about 1.1 eV, with 1 electron between them for every 15 atoms."]}, "run_times": {"this_property": ["r²SCAN+rVV10 single point with band energies, 5 runs (15 atoms, 108 k-points): from 12 s (bands at 24 k-points) to 54 s (bands at 320 k-points) on 16 vCPUs (AMD EPYC), summing to 2.9 min.", "BoltzTraP2, band interpolation and Boltzmann transport, 3 runs (15 atoms, 3 bands): from 2 s (24 irreducible k-points) to 3 s (49 irreducible k-points) on 4 vCPUs (Intel Xeon), summing to 7 s.", "Together these used 47 vCPU-minutes."]}}